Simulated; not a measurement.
{"formula": "MgPdPtAu", "space_group": "Pmmm", "property": "Mössbauer parameters", "of": {"nucleus": "197Au"}, "method": {"name": "r²SCAN", "program": "dft", "known_error": "Those of linear gold(I) were 11 to 38% too small, and those of square-planar gold(III) up to 1.9 mm/s off, most of all where the measured one is near zero."}, "notes": ["Spin–orbit coupling is left out, which can move the gradients at and beside Pt and Au. In our tests it moved some heavy elements' by next to nothing, and Bi's in Bi₂Se₃ by over half."], "values": {"sites": {"Au": {"isomer_shift_mm_per_s": null, "quadrupole_splitting_mm_per_s": -1.33, "Vzz_1e21_V_per_m2": -11.6, "asymmetry": 0.69, "Vzz_axis": "along a"}}}, "structure": {"cell": {"a": 3.912, "b": 4.006, "c": 4.028}, "sites": [["Mg", "1a", 0, 0, 0], ["Pd", "1f", 0.5, 0.5, 0], ["Pt", "1d", 0.5, 0, 0.5], ["Au", "1g", 0, 0.5, 0.5]], "relaxed_in": "r²SCAN", "starting_structure": "a calculated one from the Alexandria database"}, "ground_state": {"method": "r²SCAN", "program": "dft", "energy_above_hull_meV_per_atom": 29, "magnetic_order": "none"}, "notes_on_the_results": {"notes": ["The parameters are for atoms at rest. Velocities are for the γ ray of 77.3 keV. The splitting has the sign of eQVzz, for the ground level's tabulated quadrupole moment Q of +547 mb (Stone, IAEA, INDC(NDS)-0833, 2021).", "At Au the isomer shift comes out as +1.97 mm/s.", "By Löwdin's projections in the DFT code, Au's d orbitals hold 9.73 electrons, and dxy + dx²−y² − (dxz + dyz)/2 − dz² is +0.04, with z along the axis of Vzz. These counts move charge from anions to cations, so they compare only between sites with like neighbours, and to about 0.03 electron. A positive imbalance makes Vzz more positive, but uneven p orbitals, which aren't counted, often outweigh it.", "The isomer shift is against a source in Pt, from the density at the nucleus by a straight line that is fitted to the measured shifts of 12 sites. It misses those by nearly a fifth of their range, so the shift isn't given as a value."]}, "run_times": {"this_property": ["r²SCAN single point with electric field gradients (4 atoms, 15,960 k-points): 3.8 min on 4 vCPUs (Intel Xeon).", "r²SCAN single point with electric field gradients on a coarser k-mesh as a check (4 atoms, 6,300 k-points): 72 s on 4 vCPUs (Intel Xeon).", "r²SCAN single point (4 atoms, 3,380 k-points): 21 s on 4 vCPUs (AMD EPYC).", "Together these used 21 vCPU-minutes."]}}